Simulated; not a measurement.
{"reaction": "GeF4(SMe2) → GeF4 + Me2S", "what": "Loss of SMe2 from (dimethyl sulfide)tetrafluorogermanium as a neutral molecule, in the gas", "ligands": {"SMe2": "dimethyl sulfide"}, "about": "Each species is calculated as one uncharged molecule in vacuum, in its lowest form found, whatever its form in a real solid, liquid or vapour. Molecules are chosen to fill series, and some have never been made.", "series": ["Loss of SMe2 from MF4(SMe2) as a neutral molecule, in the gas", "Loss of L from GeF4L as a neutral molecule, in the gas"], "method": {"program": "The DFT code, in Gaussian basis sets, with all electrons and scalar relativity (X2C).", "structures": "Shapes, conformers and spins were searched with the learned potential OrbMol-v2. The lowest few of each spin were then relaxed in PBE0-D3(BJ), which also gave the harmonic vibrations. That used x2c-TZVPPall on C and H, and the energies' basis on other atoms.", "energies": "Single points on those structures, each with a search for lower electronic states, in x2c-TZVPPall (quadruple zeta from K on) with added diffuse functions, and with no counterpoise correction. Open shells are unrestricted, and so is a singlet where that lowers it. Each species has the spin that is lowest in ωB97M-V, which is the main method. ωB97M(2) is a double hybrid.", "CCSD(T)": "On restricted Hartree–Fock orbitals, in x2c-TZVPPall, plus MP2's change on going to x2c-QZVPPall with added diffuse functions. Hf to Hg instead have cc-pwCVTZ-PP and cc-pwCVQZ-PP, with core potentials. The valence is correlated, with any shells just under it, and the rest is frozen. It isn't extrapolated to a complete basis.", "thermal_terms": "An ideal gas at 1 bar, of rigid rotors with PBE0-D3(BJ)'s unscaled harmonic vibrations. The entropy of modes under about 100 cm⁻¹ is damped by Grimme's formula. Only one conformer counts, so entropies and free energies of floppy molecules are rough. All the methods share these terms, and the spin–orbit shift.", "charges_and_bond_orders": "Intrinsic charges and spin populations come from the DFT code's own form of intrinsic atomic orbitals, and bond orders are Wiberg–Mayer indices in similar orbitals.", "spin_orbit_coupling": "Only degenerate radicals' first-order lowering is counted, from their PBE0 orbitals, or for a free atom from the DFT code's built-in PBE atom."}, "check_against_measurements": "This reaction counts as unchecked, as the check had too few cases like it. On 25 measured binding enthalpies of neutral ligands (mostly CO on transition metals, and amines and ethers on group 13), ωB97M-V is off by a mean of 13 kJ/mol (12%), and misses the marks that were set beforehand.", "check_of_the_search": "Of 139 random reactions that were searched again, with 2.5 times the effort and other random starts, 0 of 263 species and 2 of 32 saddles came out over 4 kJ/mol lower. The largest fall in a barrier was 41 kJ/mol (13%). The reaction enthalpies moved by a mean of 0.1 kJ/mol (0.04%). That leaves out 1 whose repeat hadn't ended.", "products_less_reactants": {"enthalpy_at_298_K_kJ_per_mol": {"ωB97M-V": 43.9, "PBE0-D3(BJ)": 46.8, "r²SCAN-D4": 54.0, "ωB97M(2)": 40.2, "CCSD(T)": 35.5}, "agreement": "The 5 values agree on its sign. They span 19 kJ/mol, or 42% of ωB97M-V's.", "its_parts_kJ_per_mol": {"ωB97M-V electronic energy": 49.7, "spin–orbit shift": 0.0, "PBE0-D3(BJ) zero-point energy": -5.2, "heating to 298 K": -0.6}, "PBE0-D3(BJ)_entropy_at_298_K_J_per_mol_K": 146, "ωB97M-V_Gibbs_energy_at_1_bar_kJ_per_mol": {"298 K": 0, "500 K": -31, "700 K": -61}, "D3(BJ)_dispersion's_part_of_PBE0's_value_kJ_per_mol": 13.0}, "the_broken_bond_in_PBE0-D3(BJ)": {"ligand": "SMe2", "distances_Å": {"Ge–S": 2.535}, "bond_order": 0.43, "relaxed_force_constant_N_per_m": 48, "ligand's_intrinsic_charge_e": 0.33, "ligand's_Bader_charge_e": 0.22, "electronic_energy_to_part_the_unrelaxed_fragments_kJ_per_mol": 119, "their_relaxation_afterwards_kJ_per_mol": {"the rest": -64, "the ligand": -2}}, "ceilings_on_the_rate": {"method": "A rough ceiling, as no path was searched: the equilibrium constant, times the rate at which the two products would rejoin if every collision of hard spheres 5 Å across did so, and at most kT/h. A barrier to rejoining, a change of spin or the need to line up makes the real rate lower, perhaps by powers of ten. It's the forward rate alone, in the high-pressure limit, so a small molecule at a reactor's pressure can be far slower, and a surface far faster. The rates aren't checked against measurements, and an error of 10 kJ/mol changes one 8-fold at 300 °C. The methods share their entropies, whose error can be tenfold too, and isn't in the spread.", "200 °C": {"log10_of_the_rate_per_s": {"ωB97M-V": 12.7, "PBE0-D3(BJ)": 12.4, "r²SCAN-D4": 11.6, "ωB97M(2)": 13.0, "CCSD(T)": 13.0}, "spread_across_methods_in_powers_of_ten": 1.4, "at the cap that kT/h sets": ["ωB97M(2)", "CCSD(T)"], "in_ωB97M-V": {"set_by": "the products' parting", "ΔH_kJ_per_mol": 41, "log10_of_the_prefactor_of_exp(−ΔH/RT)_per_s": 17.2}}, "300 °C": {"log10_of_the_rate_per_s": {"ωB97M-V": 13.1, "PBE0-D3(BJ)": 13.1, "r²SCAN-D4": 12.6, "ωB97M(2)": 13.1, "CCSD(T)": 13.1}, "spread_across_methods_in_powers_of_ten": 0.5, "at the cap that kT/h sets": ["ωB97M-V", "PBE0-D3(BJ)", "ωB97M(2)", "CCSD(T)"]}, "400 °C": "In every method it's at the cap that kT/h sets, 10^13.1 per s, so the energies don't limit it."}, "species": [{"species": "GeF4(SMe2)", "name": "(dimethyl sulfide)tetrafluorogermanium", "formula": "C2H6F4GeS", "spin": "singlet", "starts_relaxed": {"by the learned potential": 40, "by DFT, until clearly higher": 2}, "in_PBE0-D3(BJ)": {"bonds_to_the_centre": [{"ligand": "F", "count": 4, "distances_Å": {"Ge–F": 1.721}, "bond_order": 0.64, "relaxed_force_constant_N_per_m": 408, "ligand's_intrinsic_charge_e": -0.54}, {"ligand": "SMe2", "count": 1, "distances_Å": {"Ge–S": 2.535}, "bond_order": 0.43, "relaxed_force_constant_N_per_m": 48, "ligand's_intrinsic_charge_e": 0.33}], "angles_degrees": {"F–Ge–F": [97, 98, 116, 117, 122], "F–Ge–S": [81, 85, 177]}, "centre's_charge_e": {"intrinsic": 1.85, "Bader": 2.64}, "dipole_moment_D": 6.29, "highest_filled_level_eV": -8.34, "orbital_gap_eV": 7.08, "zero_point_energy_kJ_per_mol": 229.8, "entropy_at_298_K_J_per_mol_K": 440, "strongest_harmonic_infrared_bands_[cm⁻¹,km/mol]": [[248, 39], [296, 42], [305, 107], [721, 230], [732, 104]], "atoms_Å": "Ge 0.000 0.000 0.000; F 0.666 1.482 -0.569; F 0.982 -1.372 0.340; F -1.646 -0.309 -0.407; F -0.252 0.488 1.624; C -0.613 0.344 -3.320; S 0.507 -0.699 -2.384; C -0.324 -2.285 -2.486; H -0.243 1.363 -3.227; H -0.598 0.042 -4.366; H -1.619 0.276 -2.910; H 0.233 -2.971 -1.851; H -0.302 -2.638 -3.516; H -1.347 -2.195 -2.126"}}, {"species": "GeF4", "name": "germanium tetrafluoride", "formula": "F4Ge", "spin": "singlet", "starts_relaxed": {"by the learned potential": 16, "by DFT, until clearly higher": 3}, "in_PBE0-D3(BJ)": {"bonds_to_the_centre": [{"ligand": "F", "count": 4, "distances_Å": {"Ge–F": 1.686}, "bond_order": 0.72, "relaxed_force_constant_N_per_m": 540, "ligand's_intrinsic_charge_e": -0.51}], "angles_degrees": {"F–Ge–F": [109]}, "centre's_charge_e": {"intrinsic": 2.05, "Bader": 2.73}, "dipole_moment_D": 0.0, "highest_filled_level_eV": -12.75, "orbital_gap_eV": 10.66, "zero_point_energy_kJ_per_mol": 25.7, "entropy_at_298_K_J_per_mol_K": 303, "strongest_harmonic_infrared_bands_[cm⁻¹,km/mol]": [[265, 124], [795, 334]], "atoms_Å": "Ge 0.000 0.000 0.000; F 1.228 -0.919 -0.701; F 0.504 1.603 0.133; F -0.352 -0.608 1.533; F -1.380 -0.076 -0.965"}}, {"species": "Me2S", "name": "dimethyl sulfide", "formula": "C2H6S", "smiles": "CSC", "spin": "singlet"}], "run_times": ["search over shapes, conformers and spins, with the learned potential OrbMol-v2, 3 runs (5 to 14 atoms): 14 to 87 s each on 4 vCPUs (AMD EPYC).", "PBE0-D3(BJ) relaxations and vibrations, in the DFT code (14 atoms): 191 s on 8 vCPUs (AMD EPYC).", "single points in four functionals, with PBE0's charges and bond orders, in the DFT code (14 atoms): 90 s on 8 vCPUs (AMD EPYC).", "PBE0-D3(BJ) relaxations and vibrations, in the DFT code, 2 runs (5 to 9 atoms): 12 to 91 s each on 4 vCPUs (AMD EPYC).", "single points in four functionals, with PBE0's charges and bond orders, in the DFT code, 2 runs (5 to 9 atoms): 18 to 29 s each on 4 vCPUs (AMD EPYC).", "CCSD(T) in a triple-zeta basis, and MP2 in a quadruple-zeta one, in the DFT code (14 atoms): 255 s on 16 vCPUs (AMD EPYC).", "CCSD(T) in a triple-zeta basis, and MP2 in a quadruple-zeta one, in the DFT code, 2 runs (5 to 9 atoms): 10 to 12 s each on 8 vCPUs (AMD EPYC).", "PBE0-D3(BJ) single points of the two unrelaxed fragments, in the DFT code (5 atoms): 9 s on 4 vCPUs (AMD EPYC)."]}